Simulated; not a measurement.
{"formula": "Eu3S4", "space_group": "I-43d", "property": "an insulator's band gap by Slater's half-occupation idea, a semilocal stand-in for GW", "method": {"name": "the DFT-1/2 method, starting from the crystal as relaxed in r²SCAN", "program": "VASP 6.6.1; Quantum ESPRESSO 7.5 for the free atoms' tabulated potentials", "run_in": "PBEsol-1/2", "in_general": "Ferreira, Marques and Teles's method (2008) adds to PBEsol the change in an atom's potential on losing half an electron, cut off to give the widest gap. It is self-consistent, without spin–orbit coupling. Against Tran and Blaha's measured gaps (2017), ours average 0.3 eV too wide for 32 semiconductors (at worst 1.0), and too narrow for five wide-gap oxides (0.5), seven wide-gap halides (1.0), and copper(I) oxide and halides (0.9). Quantum ESPRESSO's atomic code gives that change in the potential, and VASP the levels. Our own scripts trim the change, add it to the PAW data, choose the shells and radii, and find the band edges.", "caveats": ["The method is poor for magnets. In our tests the gaps of Fe₂O₃, MnO and NiO lay 0.6, 1.6 and 3.3 eV under the measured ones, Cr₂O₃'s wasn't widened, and CoO's and EuO's stayed closed. Both spins have the same correction here, but Doumont, Tran and Blaha (2019) did little better on the first five with one that depends on the spin. It can also err the other way: ferromagnetic GdN got a least direct gap of 1.9 eV, for a measured optical gap of 0.9 (Trodahl et al., 2007).", "The ground state's runs didn't search the filling of the open d or f shell, so a state of lower energy, perhaps with a gap, may have been missed.", "Its base functional and its rule for d shells were kept here partly because the alternatives overshot measured gaps further, and this crystal may have been among those compared."]}, "notes": ["The method is poor for magnets. In our tests the gaps of Fe₂O₃, MnO and NiO lay 0.6, 1.6 and 3.3 eV under the measured ones, Cr₂O₃'s wasn't widened, and CoO's and EuO's stayed closed. Both spins have the same correction here, but Doumont, Tran and Blaha (2019) did little better on the first five with one that depends on the spin. It can also err the other way: ferromagnetic GdN got a least direct gap of 1.9 eV, for a measured optical gap of 0.9 (Trodahl et al., 2007)."], "caution": "Some of these results are doubtful; see the notes after them.", "structure": {"cell": {"a": 8.576}, "sites": [["Eu", "12a", 0.375, 0, 0.25], ["S", "16c", 0.0724, 0.0724, 0.0724]], "relaxed_in": "r²SCAN", "starting_structure": "a measured one from the Crystallography Open Database"}, "values": {"band_gap_in_PBEsol-1/2_in_eV": 0, "excess_of_the_least_direct_gap_over_the_band_gap_in_PBEsol-1/2_in_eV": null}, "notes_on_the_results": {"notes": ["Band gap in PBEsol-1/2, by VASP, on the structure and in the magnetic order that r²SCAN gave: none, as the valence and conduction bands overlap, by at least 0.07 eV.", "In plain PBEsol, the valence top's projection on the atoms' orbitals is 85% Eu f and 12% S p. Half an electron was taken from S 3p.", "The radii were scanned on a coarser k-mesh, where plain PBEsol gives no gap, and its bands overlap by at least 0.10 eV. With S 3p's potential cut off at any of 9 radii from 0.45 to 2.94 Å, there is no gap. With Eu 4f's potential cut off at any of 10 radii from 0.43 to 2.81 Å, there is no gap, so it was left out.", "With the correction, the projection is 94% Eu f at the valence top, and 92% Eu f at the conduction bottom. Both edges have much Eu f in them. The correction lowers all of a shell's orbitals alike, so the method is unreliable for such a gap.", "Band gap in r²SCAN itself, by our DFT code in the ground state: none, as the valence and conduction bands overlap, by at least 0.14 eV.", "Moments within atomic spheres in PBEsol-1/2: Eu 6.31 μB (r²SCAN has 6.47), S 0.07 μB (r²SCAN has 0.19)."], "on_the_method": {"caveats": ["With the correction, the projection is 94% Eu f at the valence top, and 92% Eu f at the conduction bottom. Both edges have much Eu f in them. The correction lowers all of a shell's orbitals alike, so the method is unreliable for such a gap."]}}, "run_times": {"this_calculation": ["VASP, PBEsol-1/2 ground state and band-edge search, with the coarser runs that choose the correction (14 atoms, 5×5×5 k-mesh, spin-polarised): 48 min on 16 vCPUs (AMD EPYC)."]}}